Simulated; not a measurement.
{"material": "amorphous SiO₂/largely crystalline HfO₂ with an oxide layer of Th, at 10.9×10¹⁴ cations/cm²", "family": "thinner and thicker dipole layers between amorphous silica and largely crystalline hafnia", "design": {"dopant": "Th", "codopant": null, "share": 50, "cations": 12}, "added_cations_1e14_per_cm2": {"Th": 10.88}, "method": "Learned potentials made this structure. NEP89 quenched the two films, and PET-MAD relaxed them, and then, with every mass set to 25 u, melted the middle of the stack at 5000 K, held it at 3200 K for 4.5 ps, cooled it to 1400 K in 9 ps and then to 100 K, and relaxed it. r²SCAN at 500 eV (PAW, Γ point, dipole correction) then relaxed it for up to 12 steps, towards 0.12 eV/Å. Atoms tagged 0 stayed where the potentials put them, and those tagged 2 moved as one body. The undoped stacks' and crystalline oxides' values were calculated beforehand in the DFT code, with the same PAW files. A threshold shift is the vacuum step of a blank, which is the same stack with a layer of HfO₂, less this stack's. The blank's layer has as many cations as this one. What HSE06 adds to the blank is taken from a blank with eight. No cell was tested for whether bonds still join the silica to the hafnia.", "check_against_measurements": "At this dose the method failed its check. With La, Al and Y, mean shifts from the blank were 0.37 V off, where predicting no shift gives 0.29, though the three came out in the measured order. From the stack with no layer, which wasn't the check's zero, they were 0.20 V off. The measured values were interpolated or scaled from other doses, and the other elements and quantities are unchecked at this one. No measured shift was compared for Th.", "limits": "There is no silicon channel, gate metal or fixed charge, and the layer was put at the interface by hand. The potentials have no explicit long-range electrostatics. PET-MAD's energies favour large dipoles more than r²SCAN's do, so it probably exaggerates differences between layers. The slab's free faces can set its gap. The melt's height is fixed by an assumed volume for each oxide, which the added thickness mostly repeats.", "note": "This is one small glass. Its step scatters from glass to glass by 0.6 to 1.2 V, depending on the layer, so only the mean of many is a prediction. A state's shares are as the DFT code divides it among the atoms, and another division would give other shares.", "zero_of_the_shifts": "The blank only adds HfO₂ to HfO₂, which should shift nothing, yet its vacuum step lies 0.41 ± 0.05 V from that of the stack with no layer, for an unknown cause. So the zero of these shifts is unsure by about that much, and those from the blank were mostly more negative than the measured ones.", "threshold_shift_of_all_cells_V": {"mean": -0.515, "standard_error": 0.069, "cells": 127, "mean_from_the_stack_with_no_layer": -0.105}, "r2SCAN": {"vacuum_step_hafnia_less_silica_eV": -0.123, "slab_gap_eV": 4.171, "highest_filled_state_shares": {"O": 0.95, "Si": 0.0, "Hf": 0.04, "Th": 0.0}, "lowest_empty_state_shares": {"O": 0.65, "Si": 0.18, "Hf": 0.0, "Th": 0.17}, "threshold_shift_V": -1.621, "largest_force_left_eV_per_angstrom": 0.204, "dopants": {"Th": {"effective_coordination_number": 5.9, "oxygen_bond_angstrom": 2.345, "share_of_its_oxygens_on_Si": 0.35, "share_of_its_oxygens_on_Hf": 0.44}}, "Si_O_Si_bridges": 41, "oxygens_on_one_Si": 14, "O_O_bonds": 0}, "structure_from_the_learned_potentials": {"cell_angstrom": [10.5, 10.5, 31.0], "elements": "O O O O Si O O Si Si Si O O Si O O O O Si Si O O O O O Si Si O Si O O O O O Si Si Si O Si Si Si Si O O O O O O Si O O O O O O O O O O Si Si Si O O Si O O Si O O O Si O O O O O Hf O O Hf O O O O Hf O O O O O O O Hf O Hf O Hf O O Hf O O Hf Hf Hf Hf O Hf Hf O O Hf O O Hf O O O O O O Hf Hf O Hf O O O O O Hf Hf Hf O O Hf O Hf O O Hf O O O O O O Th O Th O O Th O Th O Th O O O O O O Th O Th Th O Th O Th O O Th O O O O O Th", "tags": "101101000001100010010001011001010111111110001101100101011110111010010001211112222122122111112211122211121112211212122121211121121212222212211222111111111111111111111111111111111111", "positions_angstrom": [[1.471, 5.876, 10.911], [8.428, 9.501, 7.25], [1.266, 2.5, 9.432], [9.168, 0.593, 12.883], [6.46, 1.243, 5.773], [6.66, 4.681, 12.457], [7.334, 5.438, 5.49], [0.918, 10.482, 6.288], [5.293, 10.36, 8.018], [8.407, 6.592, 5.949], [3.147, 2.494, 5.856], [7.376, 6.774, 15.37], [9.073, 8.239, 10.31], [2.041, 4.934, 5.827], [6.105, 4.55, 7.74], [6.341, 0.931, 7.366], [7.842, 0.959, 10.309], [0.314, 2.493, 8.1], [7.405, 8.448, 7.945], [1.981, 0.032, 9.628], [0.814, 1.424, 7.01], [8.409, 8.034, 5.118], [5.873, 8.886, 7.557], [7.367, 1.799, 16.131], [0.693, 5.272, 6.694], [4.839, 1.615, 10.258], [3.382, 1.709, 10.929], [3.574, 0.929, 5.902], [9.287, 2.164, 8.493], [5.202, 4.75, 10.248], [3.861, 0.274, 7.377], [5.206, 0.112, 9.668], [2.281, 0.068, 5.39], [1.043, 9.361, 9.095], [2.031, 6.031, 12.475], [0.494, 7.428, 15.085], [5.0, 9.052, 12.53], [0.945, 6.618, 9.534], [8.614, 2.318, 10.005], [7.984, 8.293, 15.187], [1.876, 1.394, 10.46], [7.872, 6.982, 7.441], [10.147, 10.115, 5.339], [5.003, 0.852, 5.103], [5.748, 2.352, 11.408], [1.772, 8.011, 9.585], [0.218, 3.897, 7.359], [6.366, 3.881, 11.104], [1.124, 1.106, 11.866], [9.927, 5.966, 5.923], [1.153, 6.205, 7.922], [4.997, 2.528, 8.971], [7.592, 0.254, 5.113], [2.329, 4.564, 13.029], [3.555, 4.084, 7.867], [7.61, 3.614, 10.096], [1.253, 3.498, 16.079], [7.074, 8.924, 14.015], [10.229, 1.713, 12.502], [6.264, 4.364, 6.108], [10.417, 2.766, 15.46], [10.089, 9.438, 9.818], [9.851, 6.88, 9.819], [4.898, 4.13, 8.781], [9.655, 2.62, 11.252], [6.743, 2.852, 5.659], [3.355, 4.049, 6.241], [0.188, 2.553, 13.826], [0.94, 9.397, 7.492], [4.732, 4.597, 5.553], [8.635, 9.6, 5.64], [7.628, 8.454, 9.535], [4.477, 9.454, 24.081], [9.198, 4.068, 18.502], [8.959, 0.528, 18.558], [5.69, 2.662, 19.829], [9.592, 4.186, 20.558], [7.246, 0.708, 25.841], [1.948, 9.452, 23.875], [0.706, 2.454, 25.463], [7.246, 7.71, 25.853], [8.321, 7.662, 22.2], [7.246, 4.203, 25.847], [4.802, 4.208, 25.89], [7.352, 9.254, 18.469], [4.802, 7.702, 25.892], [4.481, 2.456, 24.076], [3.091, 7.644, 22.196], [5.74, 7.68, 21.996], [8.328, 4.273, 22.197], [3.103, 4.205, 22.207], [8.202, 9.399, 20.376], [5.951, 2.455, 25.47], [9.724, 9.454, 24.084], [4.332, 4.21, 20.406], [2.925, 5.873, 20.282], [6.808, 2.415, 21.805], [4.804, 0.707, 25.892], [7.197, 5.963, 23.892], [5.949, 9.454, 25.473], [9.551, 8.161, 14.877], [0.324, 5.942, 19.962], [9.574, 0.724, 20.644], [0.701, 5.955, 25.466], [1.726, 2.43, 21.758], [1.726, 9.49, 21.755], [8.273, 0.687, 22.254], [3.363, 7.704, 24.361], [5.945, 5.955, 25.473], [0.565, 4.245, 21.976], [3.595, 7.274, 18.274], [8.61, 7.706, 24.374], [3.013, 2.586, 20.192], [7.196, 9.456, 23.888], [6.909, 5.949, 21.737], [4.48, 5.956, 24.073], [10.058, 4.208, 25.894], [8.241, 2.447, 20.395], [1.999, 7.708, 25.839], [3.041, 0.699, 22.113], [9.726, 5.958, 24.08], [1.659, 5.954, 21.825], [6.793, 9.404, 21.825], [0.542, 0.674, 22.067], [3.366, 4.206, 24.358], [4.595, 7.94, 14.993], [5.764, 0.671, 21.641], [1.952, 2.457, 23.875], [0.558, 7.71, 21.898], [1.999, 4.201, 25.832], [4.276, 7.592, 20.413], [3.368, 0.705, 24.358], [8.614, 4.207, 24.373], [10.059, 0.706, 25.892], [9.728, 2.458, 24.08], [0.704, 9.452, 25.465], [9.284, 8.05, 18.414], [8.616, 0.706, 24.37], [1.999, 0.702, 25.829], [5.787, 4.158, 21.948], [9.585, 7.72, 20.498], [1.95, 5.961, 23.879], [10.057, 7.703, 25.897], [7.201, 2.46, 23.886], [5.192, 5.167, 14.656], [3.613, 0.304, 14.717], [3.041, 9.262, 20.236], [6.931, 3.526, 14.726], [5.513, 5.93, 20.161], [5.695, 6.973, 13.274], [3.007, 5.579, 16.067], [6.757, 7.374, 17.987], [4.185, 0.656, 19.735], [6.045, 0.379, 18.004], [7.458, 2.445, 18.183], [0.301, 9.569, 20.096], [3.129, 3.693, 14.887], [3.916, 4.506, 18.313], [0.283, 6.406, 16.344], [6.574, 1.31, 13.727], [5.697, 9.105, 19.888], [0.233, 2.417, 20.271], [8.572, 8.37, 11.812], [2.023, 5.611, 18.07], [1.06, 6.885, 13.597], [7.238, 10.308, 12.084], [0.539, 10.19, 17.5], [3.395, 6.938, 12.557], [8.644, 5.959, 17.49], [6.827, 4.521, 17.014], [5.766, 0.314, 15.511], [1.476, 8.669, 15.518], [7.695, 9.333, 16.404], [5.106, 6.262, 16.862], [2.335, 0.426, 18.137], [8.302, 6.003, 20.181], [4.948, 2.598, 15.517], [9.113, 3.746, 15.562], [10.378, 1.302, 16.179], [3.04, 9.087, 13.714]]}, "structure_after_r2SCAN": {"cell_angstrom": [10.5, 10.5, 31.0], "elements": "O O O O Si O O Si Si Si O O Si O O O O Si Si O O O O O Si Si O Si O O O O O Si Si Si O Si Si Si Si O O O O O O Si O O O O O O O O O O Si Si Si O O Si O O Si O O O Si O O O O O Hf O O Hf O O O O Hf O O O O O O O Hf O Hf O Hf O O Hf O O Hf Hf Hf Hf O Hf Hf O O Hf O O Hf O O O O O O Hf Hf O Hf O O O O O Hf Hf Hf O O Hf O Hf O O Hf O O O O O O Th O Th O O Th O Th O Th O O O O O O Th O Th Th O Th O Th O O Th O O O O O Th", "tags": "101101000001100010010001011001010111111110001101100101011110111010010001211112222122122111112211122211121112211212122121211121121212222212211222111111111111111111111111111111111111", "positions_angstrom": [[1.182, 5.474, 10.668], [8.428, 9.501, 7.25], [1.274, 2.425, 9.421], [8.92, 0.428, 12.729], [6.46, 1.243, 5.773], [6.753, 4.629, 12.356], [7.334, 5.438, 5.49], [0.918, 10.482, 6.288], [5.293, 10.36, 8.018], [8.407, 6.592, 5.949], [3.147, 2.494, 5.856], [6.927, 6.096, 14.912], [9.137, 8.187, 10.22], [2.041, 4.934, 5.827], [6.105, 4.55, 7.74], [6.341, 0.931, 7.366], [7.704, 0.895, 10.193], [0.314, 2.493, 8.1], [7.405, 8.448, 7.945], [2.043, -0.062, 9.612], [0.814, 1.424, 7.01], [8.409, 8.034, 5.118], [5.873, 8.886, 7.557], [6.752, 1.039, 15.601], [0.693, 5.272, 6.694], [4.822, 1.608, 10.311], [3.349, 1.65, 10.961], [3.574, 0.929, 5.902], [9.287, 2.164, 8.493], [5.224, 4.81, 10.219], [3.861, 0.274, 7.377], [5.176, 0.104, 9.674], [2.281, 0.068, 5.39], [1.07, 9.292, 9.09], [1.596, 5.372, 12.268], [-0.021, 6.704, 14.772], [4.358, 8.565, 12.408], [0.847, 6.505, 9.485], [8.534, 2.225, 9.952], [7.507, 7.61, 14.762], [1.858, 1.302, 10.444], [7.872, 6.982, 7.441], [10.147, 10.115, 5.339], [5.003, 0.852, 5.103], [5.71, 2.444, 11.423], [1.674, 7.902, 9.686], [0.218, 3.897, 7.359], [6.414, 3.894, 11.002], [0.984, 0.912, 11.752], [9.927, 5.966, 5.923], [1.153, 6.205, 7.922], [4.972, 2.535, 9.025], [7.592, 0.254, 5.113], [1.877, 3.855, 12.632], [3.555, 4.084, 7.867], [7.592, 3.574, 9.962], [0.658, 2.828, 16.134], [6.717, 8.256, 13.498], [10.062, 1.471, 12.383], [6.264, 4.364, 6.108], [9.878, 2.15, 15.357], [10.085, 9.422, 9.717], [9.757, 6.824, 9.625], [4.898, 4.13, 8.781], [9.54, 2.503, 11.23], [6.743, 2.852, 5.659], [3.355, 4.049, 6.241], [0.075, 2.099, 13.808], [0.94, 9.397, 7.492], [4.732, 4.597, 5.553], [8.635, 9.6, 5.64], [7.623, 8.446, 9.546], [3.672, 8.53, 23.558], [8.493, 3.173, 18.017], [8.179, -0.355, 18.094], [4.967, 1.758, 19.314], [8.849, 3.285, 20.065], [6.441, -0.216, 25.317], [1.143, 8.528, 23.351], [-0.099, 1.53, 24.94], [6.44, 6.786, 25.329], [7.548, 6.746, 21.685], [6.44, 3.279, 25.323], [3.997, 3.284, 25.366], [6.658, 8.43, 17.976], [3.997, 6.778, 25.368], [3.676, 1.532, 23.552], [2.317, 6.721, 21.677], [4.974, 6.774, 21.466], [7.551, 3.368, 21.678], [2.332, 3.283, 21.693], [7.483, 8.499, 19.896], [5.146, 1.531, 24.946], [8.919, 8.53, 23.56], [3.604, 3.299, 19.886], [2.213, 4.944, 19.783], [6.033, 1.507, 21.283], [3.999, -0.217, 25.368], [6.392, 5.039, 23.368], [5.144, 8.53, 24.949], [9.101, 7.566, 14.574], [-0.401, 5.05, 19.446], [8.817, -0.166, 20.18], [-0.105, 5.031, 24.942], [0.989, 1.524, 21.233], [0.984, 8.596, 21.236], [7.483, -0.223, 21.746], [2.558, 6.781, 23.837], [5.14, 5.032, 24.949], [-0.191, 3.341, 21.463], [2.903, 6.392, 17.821], [7.805, 6.782, 23.851], [2.287, 1.692, 19.671], [6.39, 8.532, 23.364], [6.157, 5.049, 21.207], [3.674, 5.033, 23.549], [9.253, 3.284, 25.37], [7.507, 1.55, 19.907], [1.194, 6.784, 25.315], [2.264, -0.202, 21.6], [8.921, 5.034, 23.556], [0.912, 5.05, 21.298], [6.021, 8.504, 21.301], [-0.235, -0.237, 21.585], [2.56, 3.282, 23.834], [4.101, 7.416, 14.775], [4.997, -0.236, 21.105], [1.147, 1.533, 23.351], [-0.202, 6.819, 21.381], [1.194, 3.278, 25.308], [3.528, 6.694, 19.896], [2.562, -0.219, 23.834], [7.808, 3.283, 23.849], [9.254, -0.218, 25.369], [8.923, 1.534, 23.556], [-0.101, 8.528, 24.941], [8.611, 7.219, 17.921], [7.811, -0.218, 23.846], [1.194, -0.221, 25.305], [5.017, 3.261, 21.434], [8.84, 6.823, 20.005], [1.144, 5.037, 23.356], [9.252, 6.779, 25.373], [6.396, 1.537, 23.362], [4.684, 4.481, 14.187], [2.912, -0.274, 14.422], [2.33, 8.369, 19.748], [6.353, 2.826, 14.254], [4.802, 5.027, 19.612], [5.16, 6.423, 13.031], [2.372, 4.78, 15.552], [6.123, 6.542, 17.48], [3.459, -0.248, 19.164], [5.314, -0.454, 17.431], [6.767, 1.597, 17.688], [-0.409, 8.708, 19.573], [2.465, 2.828, 14.538], [3.262, 3.618, 17.768], [-0.321, 5.636, 15.953], [5.993, 0.591, 13.196], [4.973, 8.23, 19.347], [-0.503, 1.501, 19.762], [8.822, 8.295, 11.749], [1.296, 4.658, 17.572], [0.519, 6.148, 13.298], [7.154, 9.902, 11.811], [-0.192, 9.362, 17.128], [2.916, 6.305, 12.398], [7.993, 5.134, 17.022], [6.202, 3.737, 16.511], [5.12, -0.455, 15.005], [0.979, 7.896, 15.255], [7.078, 8.624, 15.945], [4.417, 5.419, 16.486], [1.67, -0.413, 17.668], [7.585, 5.115, 19.672], [4.388, 1.891, 14.989], [8.567, 3.093, 15.192], [9.734, 0.644, 15.907], [2.422, 8.464, 13.388]]}, "run_times": ["melt and quench of 2 cells with the learned potential PET-MAD, 64 runs (180 atoms): 2,198 to 5,347 s each on 4 vCPUs (AMD EPYC, Intel Xeon).", "r²SCAN relaxation, 127 runs (180 atoms): 214 to 1,680 s each on 16 vCPUs (AMD EPYC, Intel Xeon).", "HSE06 single point, 4 runs (180 atoms): 546 to 1,137 s each on 16 vCPUs (AMD EPYC, Intel Xeon)."]}